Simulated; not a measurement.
{"formula": "Cu2NiTe4", "space_group": "Imma", "property": "magnetic ground state among collinear orders", "method": {"name": "r²SCAN", "program": "dft", "known_error": "On metals of V to Ni other than oxides and halides in our tests, it told rightly whether a magnet has a net moment or is an antiferromagnet in 82 of 96, made strong magnets' net moments 14% too large on average, and gave moments to 13 of 22 that have no magnetic order. Its competing phases and elements may have used any of our builds. Put on one zero, their energies agreed within 0.13 meV per atom in nine of ten, but about one magnetic run in fifty ended in another state."}, "notes": ["The moments are spins alone, and a site's is that within a sphere whose radius is about 0.4 of its atom's shortest bond.", "The polarisation is averaged over about 0.1 eV.", "Moments that are too large can reverse the polarisation's sign, as they do in iron.", "The values leave out spin–orbit coupling.", "In our tests r²SCAN made most magnetic metals' net moments too large, a few by over half. A weak moment can be several times too large, and even a large one may not be real."], "caution": "Some of these results are doubtful; see the notes after them.", "structure": {"cell": {"a": 7.623, "b": 7.729, "c": 11.055}, "sites": [["Cu", "4c", 0.25, 0.25, 0.25], ["Cu", "4e", 0, 0.25, 0.6305], ["Ni", "4a", 0, 0, 0], ["Te", "8h", 0, 0.013, 0.234], ["Te", "8i", 0.2294, 0.25, 0.0053]], "relaxed_in": "r²SCAN", "starting_structure": "a calculated one from the Alexandria database"}, "values": {"magnetic_order": "ferromagnetic", "kind_of_order_is_decided_in_this_method": false, "net_moment_μB_per_formula_unit": 0.26, "magnetisation_T": 0.019, "site_moments_μB": {"Ni": 0.24}, "spin_polarisation_at_fermi_level_percent": 9, "list_of_orders": [{"order": "parallel spins", "energy_meV_per_magnetic_atom": 0}, {"order": "spins opposed in all of the Ni–Ni pairs at 3.86 Å and all at 6.71 Å", "energy_meV_per_magnetic_atom": 2.7}, {"order": "no moments", "energy_meV_per_magnetic_atom": 2.7}, {"order": "parallel spins on Ni with the smaller Ni opposed (0.2 μB on only half of the Ni)", "energy_meV_per_magnetic_atom": 5.7}]}, "ground_state": {"method": "r²SCAN", "program": "dft", "energy_above_hull_meV_per_atom": 65}, "notes_on_the_results": {"notes": ["By their coarse meshes of k-points, the list's energies can be several meV off.", "The magnetic order is undecided, since the lowest states are too close to rank with confidence. The values are for one of them. DFT often gives a metal weak moments that the real one lacks, so this one's may not be real.", "This is the lowest state found from nine collinear starts. The list's distances and energies, per Ni, are from rougher runs with fewer k-points, on the structure relaxed from parallel spins. With the two compared states relaxed and with the full k-points, the best other state, which has no moments, lies 0.9 meV per Ni higher.", "Its states at the Fermi level have no value with spin–orbit coupling, since the ground state and the further runs with it and without it don't all have the same net moment, which may or may not be the coupling's doing."]}}